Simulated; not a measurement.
{"formula": "SrS3", "space_group": "Aea2", "property": "Bader charges", "method": {"name": "r²SCAN+rVV10, with Bader's analysis of the density", "program": "our DFT code", "known_error": "In our tests on over 100 crystals, our DFT code's and VASP's mean charges of an element differed by 0.01 e in the median, and by about 0.3 e at most, in perchlorates, where our DFT code's match a calculation with all the electrons."}, "notes": ["Sites are numbered by element in the order of the structure's list, and are given only where an element's atoms differ by 0.05 e or more.", "A Bader charge is not an oxidation state: in a salt it's usually smaller, and in an alloy it also counts how the atoms share the space.", "Our own script averages the atoms' charges, and gives any maximum of the density on a bond between two like atoms of a non-metal or metalloid to those atoms.", "The remaining notes are on the crystal's structure and ground state.", "A real form can lie above another if it is made at high pressure or temperature. DFT can also misrank two forms, as r²SCAN puts rutile above anatase, and hcp Co above bcc.", "The gap in r²SCAN+rVV10 is typically 20 to 30% too narrow, by our tests."], "values": {"mean_charges_e": {"Sr": 1.56, "S": -0.52}, "charges_of_unlike_sites_e": {"S1": -0.22, "S2": -0.67}, "mean_basin_volumes_Å3": {"Sr": 18.8, "S": 26.5}}, "structure": {"cell": {"a": 6.825, "b": 8.121, "c": 7.088}, "sites": [["Sr", "4a", 0, 0, 0], ["S", "4a", 0, 0, 0.4635], ["S", "8b", 0.1394, 0.1673, 0.6405]], "relaxed_in": "r²SCAN+rVV10", "starting_structure": "a calculated one from the Materials Project"}, "ground_state": {"method": "r²SCAN+rVV10", "program": "our DFT code", "energy_above_hull_meV_per_atom": 22, "magnetic_order": "none"}, "notes_on_the_results": {"notes": ["The remaining notes are on the crystal's structure and ground state.", "Another structure of this formula, one built by analogy with a form of BaS₃, in space group P-42_1m, lies 10 meV per atom below the crystal."]}, "run_times": {"this_property": ["Our DFT code, r²SCAN+rVV10 single point with Bader charges (8 atoms, 192 k-points): 31 s on 4 vCPUs (Intel Xeon)."]}}